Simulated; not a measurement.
{"formula": "BaMoF5", "space_group": "C2/c", "property": "electric field gradients and quadrupole couplings", "method": {"name": "r²SCAN+U (U = 2.7 eV on Mo)", "program": "dft", "known_error": "In our tests on 74 crystals, none a known magnet or with a U, 83 quadrupole couplings lay typically 10% from the measured ones, but small ones can be far off, and in four salts with nearly degenerate d orbitals Fe's Mössbauer splittings were mostly 1.6 to 3 times too large."}, "notes": ["The gradients are for atoms at rest. Vzz is the tensor's principal value of largest size. A coupling is the size of eQVzz/h, for the isotope's tabulated quadrupole moment Q (Stone, IAEA, INDC(NDS)-0833, 2021). A site's number counts its element's sites in the structure's order.", "The gradients are those of the magnetic state, whose order, uneven filling of the orbitals or slight distortion can give a site a gradient or an asymmetry that the structure's symmetry forbids. Where it makes a site's atoms differ, the largest is given. An NQR line leaves out the hyperfine field of that order, which would split it.", "The remaining notes are on the crystal's structure and ground state.", "The gap in r²SCAN+U may be too narrow, but a U on Mo or W can also open a gap in a crystal that is really a metal.", "r²SCAN+U can choose the wrong magnetic order, or give one to a crystal that really has none."], "caution": "Some of these results are doubtful; see the notes after them.", "values": {"sites": {"Ba": {"Vzz_1e21_V_per_m2": -5.24, "asymmetry": 0.79, "Vzz_axis": "towards a neighbouring F", "isotope": "137Ba", "quadrupole_coupling_size_MHz": 29.9, "highest_NQR_line_MHz": 16.5}, "Mo": {"Vzz_1e21_V_per_m2": 10.3, "asymmetry": 0.9, "isotope": "95Mo", "quadrupole_coupling_size_MHz": 5.48, "highest_NQR_line_MHz": 1.47}, "F1": {"Vzz_1e21_V_per_m2": 11.1, "asymmetry": 0.36}, "F2": {"Vzz_1e21_V_per_m2": 7.41, "asymmetry": 0.31}, "F3": {"Vzz_1e21_V_per_m2": 7.98, "asymmetry": 0.05}}}, "structure": {"cell": {"a": 10.001, "b": 7.269, "c": 8.281, "beta": 114.44}, "sites": [["Ba", "4e", 0, 0.4558, 0.25], ["Mo", "4a", 0, 0, 0], ["F", "4e", 0, 0.067, 0.25], ["F", "8f", 0.0095, 0.2823, 0.9725], ["F", "8f", 0.2225, 0.019, 0.6128]], "relaxed_in": "r²SCAN+U (U = 2.7 eV on Mo)", "starting_structure": "a calculated one from the Alexandria database"}, "ground_state": {"method": "r²SCAN+U", "program": "dft", "energy_above_hull_meV_per_atom": 45, "magnetic_order": "antiferromagnetic"}, "notes_on_the_results": {"notes": ["Where the asymmetry is near 1, Vzz's sign and axis say little.", "The remaining notes are on the crystal's structure and ground state.", "The crystal lies 45 meV per atom above another structure of this formula, one built by analogy with a form of BaCrF₅, in space group P2_12_12_1."]}, "run_times": {"this_property": ["r²SCAN+U single point with electric field gradients (14 atoms, 144 k-points, spin-polarised): 37 s on 16 vCPUs (AMD EPYC)."]}}